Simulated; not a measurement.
{"film": "amorphous In–Ga oxide (In:Ga = 1:2)", "defect": "one added H", "method": "Plane-wave PAW DFT in VASP 6.6.1, with the potentials In_d, Ga_d_GW, Zn, O and H, at 450 eV, in a periodic amorphous cell of about 72 metal atoms, made self-consistent at the one k-point (¼, ¼, ¼). Each run begins with a rough one in PBEsol, which in a charged cell gives a BRMIX warning, as it starts from neutral atoms. Every run is a single point at a structure that r²SCAN relaxed in our DFT code, in a cell that a learned potential had quenched. A defect's structure is a minimum from a search about one site. It needn't be the lowest there, nor its charge the stable one. The cell has one defect for about 100 O, and a uniform background cancels any charge. Its O are matched to the perfect film's by the least movement, which also names any vacant site, and a distance from the defect is from the nearest of that site and its H. r²SCAN and LAK are meta-GGAs, and HSE06 is a screened hybrid. A shift is a core electron's binding energy, as XPS sees it, less its element's mean in the perfect cell. An initial-state shift has no hole, and is that of the depth of r²SCAN's 1s level, for the metals too. A shift with the hole comes from the cost in total energy of taking an electron from one atom's O 1s, In 3d, Ga 2p or Zn 2p shell and out of the cell, while the valence electrons relax, without spin, and the atoms and the other core electrons are held. That cost less the 1s level's depth is set against its mean over eight O, or two atoms of that metal, drawn at random from the perfect cell, and the difference is added to the initial-state shift. A defect's cell is aligned with the perfect one on the levels of the half of the atoms that lie furthest from the defect. The atoms described are any hydroxyl's O, the nearest metal to any H on metal and, where electrons are trapped, the nearby metal or pair of metals whose spheres gain most s electrons in r²SCAN. Beside an H, those must also match the metals that hold the electrons in our DFT code. If that leaves no O or no metal, the most changed one is added, which is that within 4 Å whose 1s level the defect moves most, up or down. In, Ga and Zn count as bonded to O within 2.65, 2.35 and 2.5 Å, and to H within 2.45, 2.2 and 2.25, and H to O within 1.3.", "film's_making": "The film is modelled by 8 cubic, periodic and stoichiometric cells of 180 atoms, with no surface and no hydrogen of their own. A learned potential cooled each from a melt, at 10 K/ps from 1,900 to 700 K, at no pressure. r²SCAN relaxed the cells to zero pressure, though a cube keeps a shear stress of about 1 GPa, and aged them: it put a vacancy (neutral, and +2) or a proton at each O, or a hydride beside each metal atom, relaxed, undid that and relaxed again, and kept any form that was over 0.04 eV lower with no O–O or metal–metal bond. A wider search can still find lower ones. A sputtered or ALD film isn't made so, and its structure may differ.", "known_errors": "An initial-state shift can have the wrong sign beside a defect: in our first 450 or so defects, r²SCAN's hole added 0.4 to 1.0 eV at a hydroxyl, and took 0.3 to 1.0 eV from a metal with trapped electrons, 0.2 ± 0.1 from a hydride's metal and 0.1 ± 0.2 from an O beside a vacancy. Beside a charged defect that was alone, with no free carriers, the shifts would be roughly 0.2 eV higher for each positive charge and lower for each negative one, which can be 100% of them, and that isn't added. The few drawn atoms leave the zero of the shifts with a hole unsure by about 0.04 eV, or 8% of a shift of 0.5 eV. In five defects' cells, a cutoff of 600 eV or four k-points moved r²SCAN's shifts by at most 0.01 eV, or 2% of their mean size. Between gases, such shifts were within about 5% of those of PySCF with all electrons, though each metal had only two or three gases. No larger cell was tried, and no second code has repeated a film.", "lab_check": "Against hydroxyls' measured O 1s shifts in eight crystalline hydroxides and oxyhydroxides, r²SCAN's were 14% (0.16 eV) off on average, mostly too small, which passes our bar of 25%. LAK's and HSE06's were 12% off. In amorphous InGaZnO₄, ZnGa₂O₄ and ZnAl₂O₄, seven separations of O 1s from a metal's line, less the same in that metal's own oxide, were 92% (0.23 eV) off in r²SCAN, which misses that bar, though the sources themselves scatter by 0.1 to 0.3 eV. The shifts of metal–metal bonds in GaSe and InSe had the right sign and were 33% too small, but are too few for a test. No shift at a vacancy or a hydride was checked.", "series": "XPS shifts: added H atoms in amorphous In–Ga oxide (In:Ga = 1:2)", "cell": {"name": "cell 6, site 169", "atoms_with_no_defect": "In24 Ga48 O108", "side_Å": 13.07, "film's_density_g/cm³": 5.82}, "charge": "−1", "hydrogen_is": "H on metal", "atoms_within_4_Å_of_the_defect_or_described_below,_by_their_numbers_in_this_cell,_xyz_in_Å": "H 180: 0.00 0.00 0.00; Ga 58: -0.71 0.69 1.22; Ga 53: 1.95 0.80 -0.72; O 169: 2.26 -0.30 0.73; O 168: -1.96 0.40 -1.51; O 101: 0.84 -1.69 -1.71; Ga 67: -0.08 -2.56 -0.42; O 128: 0.93 1.12 -2.17; O 82: -2.36 -0.24 1.26; O 83: 0.37 0.41 2.66; O 150: -1.41 2.34 0.61; In 21: -0.46 -0.33 -2.76; O 115: 1.64 2.32 0.33; O 159: 0.76 -2.63 1.23; Ga 51: -2.93 -0.80 -0.41; O 75: -1.93 -2.34 -0.74; Ga 59: -2.08 2.19 -1.15; Ga 37: 2.10 -0.34 2.59; In 14: 0.47 3.91 -0.46", "about_this_form": ["This form came from a search for H on metal, which usually isn't the lowest at this charge: in r²SCAN a hydroxyl beside a metal–metal bond is often lower."], "atoms": [{"line": "O 1s of atom 150", "is": "the most changed O within 4 Å", "neighbours_(and_how_many_O_each_metal_has)": "Ga at 1.89 Å (4 O), Ga at 1.89 Å (3 O), In at 2.18 Å (5 O)", "from_the_defect_Å": 2.8, "in_the_perfect_film": "Ga at 1.85 Å (4 O), Ga at 1.85 Å (5 O), In at 2.16 Å (5 O)", "moved_from_there_Å": 0.5, "initial-state_shift_in_r²SCAN_eV": 0.02, "of_which_the_change_from_the_perfect_film_eV": 0.29, "shift_with_the_hole_eV": {"r²SCAN": -0.13, "LAK": -0.14, "HSE06": -0.15}}, {"line": "Ga 2p of atom 58", "is": "the nearest metal to an H on metal", "neighbours": "O at 1.83, 1.89 and 1.90 Å; H at 1.57 Å; nearest metal Ga at 3.12 Å", "from_the_defect_Å": 1.57, "in_the_perfect_film": "O at 1.83, 1.85, 1.97, 2.00 and 2.11 Å; nearest metal In at 3.09 Å", "moved_from_there_Å": 1.16, "initial-state_shift_in_r²SCAN_eV": -0.38, "of_which_the_change_from_the_perfect_film_eV": -0.22, "shift_with_the_hole_eV": {"r²SCAN": -0.55, "LAK": -0.59, "HSE06": -0.58}}], "other_atoms_within_4_Å": {"columns": "the atom (and its neighbours), its distance from the defect in Å, its initial-state shift in r²SCAN, and the change in that from the perfect film, in eV", "rows": ["Ga 53 (4 O) 2.22 -0.31 -0.03", "O 169 (Ga3) 2.39 -0.62 -0.04", "O 168 (InGa2) 2.50 -0.24 -0.12", "O 101 (InGa2) 2.54 -0.27 -0.04", "Ga 67 (4 O) 2.59 0.20 0.04", "O 128 (InGa2) 2.61 -0.70 -0.08", "O 82 (InGa2) 2.68 -0.16 0.09", "O 83 (InGa2) 2.72 -0.66 0.20", "In 21 (6 O) 2.82 -0.36 -0.01", "O 115 (InGa2) 2.86 -0.09 -0.11", "O 159 (InGa2) 3.00 0.46 -0.02", "Ga 51 (5 O) 3.07 0.20 0.01", "O 75 (Ga3) 3.12 0.25 0.03", "Ga 59 (4 O) 3.23 -0.04 0.17", "Ga 37 (5 O) 3.36 -0.15 -0.01", "In 14 (6 O, was 5 O) 3.96 -0.08 -0.03"]}, "initial-state_shifts_in_r²SCAN_of_the_cell's_108_O": {"mean_change_from_the_perfect_film_of_the_10_within_4_Å_eV": 0.02, "greatest_eV": {"here": 0.96, "at_the_same_sites_in_the_perfect_film": 0.96}, "number_over_+0.8_eV": {"here": 2, "at_the_same_sites_in_the_perfect_film": 2}}, "rough_addition_to_the_shifts_beside_the_defect_if_it_were_alone,_with_no_background_or_free_carriers,_as_a_point_charge_in_the_film's_calculated_static_permittivity_eV": -0.2, "mean_seconds_for_one_hole_on_16_vCPUs,_with_the_last_two_starting_from_r²SCAN's_orbitals": {"the start in PBEsol": 236, "r²SCAN": 368, "LAK": 456, "HSE06": 2948}, "run_times": ["r²SCAN ground state, with core levels and field gradients, in VASP, 2 runs (180 to 181 atoms): 686 to 742 s each on 16 vCPUs (AMD EPYC, Intel Xeon).", "single points with a core hole in r²SCAN, then LAK, then HSE06, in VASP, 2 runs (181 atoms): 2,722 to 5,293 s each on 16 vCPUs (AMD EPYC, Intel Xeon).", "LAK ground state, with core levels and field gradients, in VASP (181 atoms): 900 s on 16 vCPUs (AMD EPYC).", "HSE06 ground state, with core levels and field gradients, in VASP (181 atoms): 2,711 s on 16 vCPUs (Intel Xeon)."]}